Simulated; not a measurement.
{"material": "amorphous Mg₀.₈Nb₀.₂O₁.₁₁N₀.₁₂ on monolayer MoTe₂", "family": "amorphous insulators on monolayer channels", "design": {"channel": "MoTe2", "host": "Mg", "guest": "Nb", "share": 0.2, "nitrogen": 0.1}, "what": "one periodic stack of amorphous Mg₀.₈Nb₀.₂O₁.₁₁N₀.₁₂ and monolayer MoTe₂, with two interfaces", "formula": "Mg60Mo12Nb15H8N9O88Te24", "method": "A stack is periodic, with one perfect trigonal prismatic sheet of 12 formula units between the two faces of a film of the insulator. The film was melted and quenched alone by the learned potential PET-MAD, with every mass set to 25 u, and four hydrogens on each face, which extra anions balance (two H₂O in an oxide). Restraints kept it within 21 Å, the anions apart, and each hydrogen on an anion near its face. That potential, with D3's dispersion, laid the sheet on the film and set the stack's height. Then r²SCAN+rVV10 relaxed its atoms for up to about eight steps at Γ, and r²SCAN at one other k-point lined up the sheet and the film's middle by the potentials at their atoms. The insulator's edges are medians over 6 cells of the glass alone, which PET-MAD quenched and r²SCAN relaxed. They are from PBE0 with 1/ε∞ of exact exchange, in one snapshot of PET-MAD's zero-point and 300 K vibrations. The sheet is cut from the 2H crystal, as r²SCAN+rVV10 relaxes that. Its edges are the free sheet's in HSE06, each moved as spin–orbit coupling moves r²SCAN's. The code is our DFT code, but for the crystal, the spin–orbit shifts and the glass's ε∞, which are VASP's.", "check_against_measurements": {"summary": "This method failed its check, against 20 barriers for holes by photoemission on MoS₂ and WS₂ of one or more layers. A change of insulator was 1.31 eV off (root mean square), where 0.5 was allowed and predicting no change gives 1.28. The values were 1.0 eV off, and the worst, one each of TiO₂ and ZnO, 2.5 eV. Three changes of channel on silica were 0.95 eV off, against 0.57. Six conduction edges by internal photoemission were from 0.4 eV too low to 1.4 eV too high. These figures are from before hydrogen was tethered to the anions in the melt. The channel's gap, which the barrier for electrons subtracts, is unchecked, as are the density, the permittivity and the bonds.", "properties": {}}, "caveats": ["The barriers rest on the dipoles of the film's faces, which the potential and the assumed amount of hydrogen set, and the standard errors leave that out. The potential feels no long-range field, and nothing keeps a film unpolarised. So a stack's barriers are for the film's middle, between faces whose own can differ by 2 eV. An insulator that is grown on a sheet may meet it quite differently, and its screening of the sheet's gap isn't included.", "A stack has a gap if r²SCAN gives it over 0.3 eV at its one k-point. The others are averaged in, and the mean is unsound if they are the majority.", "By our own rule, a cell is partly crystallised if its cations' strongest Bragg peak is over half a perfect crystal's. Glassy ones have 0.15 to 0.4 of it, and some lie between.", "The hybrid's gaps of these glasses can miss those of real films by about 2 eV either way. Silica's is 9.9 eV against a measured 8.9 (Afanas'ev and Stesmans, 2000).", "The quick quench leaves defects in some films, such as molecules of water, or silicon with under four anions."], "this_stack": {"electron_barrier_ev": 2.114, "hole_barrier_ev": 1.924, "r2scan_gap_at_one_k_point_ev": 1.499}, "mean_of_all_stacks": {"electron_barrier_ev": 2.104, "hole_barrier_ev": 1.933, "percent_with_a_gap": 100.0}, "partly_crystallised": false, "strongest_bragg_peak_of_the_cations": 0.149, "closest_pair_across_without_hydrogen": {"atoms": "Te–Mg", "angstrom": 3.08}, "hydrogens_on_no_anion": 0, "oxygens_with_two_or_more_hydrogens": 0, "quench_ps": 15.6, "structure_from_learned_potential": {"lattice_angstrom": [[12.271, 0.0, 0.0], [-6.135, 10.627, 0.0], [0.0, 0.0, 26.517]], "sites_fractional": [["Mo", 0.186, 0.7022, 0.0732], ["Te", 0.8497, 0.3685, 0.0063], ["Te", 0.8521, 0.3717, 0.1418], ["Mo", 0.3521, 0.0365, 0.0742], ["Te", 0.0181, 0.7029, 0.0059], ["Te", 0.0207, 0.7051, 0.1398], ["Mo", 0.1855, 0.204, 0.0744], ["Te", 0.8508, 0.8712, 0.0062], ["Te", 0.8523, 0.8695, 0.1424], ["Mo", 0.3506, 0.5347, 0.0744], ["Te", 0.0172, 0.202, 0.0067], ["Te", 0.0184, 0.204, 0.142], ["Mo", 0.5192, 0.872, 0.0754], ["Te", 0.185, 0.5347, 0.0056], ["Te", 0.1847, 0.5365, 0.1416], ["Mo", 0.5146, 0.3682, 0.0752], ["Te", 0.186, 0.0373, 0.0062], ["Te", 0.1846, 0.0362, 0.1416], ["Mo", 0.6855, 0.7046, 0.0745], ["Te", 0.3509, 0.3691, 0.0062], ["Te", 0.35, 0.3693, 0.1434], ["Mo", 0.8507, 0.0365, 0.0752], ["Te", 0.5178, 0.7044, 0.0081], ["Te", 0.5177, 0.7029, 0.142], ["Mo", 0.6841, 0.2047, 0.0759], ["Te", 0.3532, 0.8697, 0.0066], ["Te", 0.3507, 0.8692, 0.142], ["Mo", 0.8512, 0.5365, 0.0737], ["Te", 0.5194, 0.2053, 0.0079], ["Te", 0.5156, 0.2024, 0.1432], ["Mo", 0.018, 0.8708, 0.0734], ["Te", 0.6819, 0.5343, 0.0071], ["Te", 0.6825, 0.5358, 0.1407], ["Mo", 0.0179, 0.3702, 0.0739], ["Te", 0.6851, 0.0402, 0.0083], ["Te", 0.6849, 0.0374, 0.1437], ["N", 0.329, 0.411, 0.3201], ["Mg", 0.903, 0.8479, 0.3991], ["O", 0.0218, 0.7088, 0.4764], ["O", 0.5788, 0.1799, 0.6411], ["Mg", 0.5232, 0.9759, 0.8932], ["O", 0.9587, 0.6124, 0.3551], ["O", 0.9298, 0.2687, 0.8562], ["O", 0.6151, 0.5495, 0.7924], ["O", 0.3692, 0.0204, 0.7227], ["O", 0.558, 0.2067, 0.7922], ["Mg", 0.998, 0.4772, 0.5971], ["O", 0.0742, 0.7865, 0.6581], ["Mg", 0.0542, 0.426, 0.3271], ["O", 0.0253, 0.1028, 0.6156], ["O", 0.8627, 0.6751, 0.7345], ["O", 0.0435, 0.4145, 0.5302], ["Nb", 0.5891, 0.3771, 0.7802], ["O", 0.6626, 0.1597, 0.8687], ["O", 0.7865, 0.4371, 0.4394], ["O", 0.3053, 0.9353, 0.6229], ["O", 0.5116, 0.3435, 0.2484], ["O", 0.7887, 0.6753, 0.5265], ["Nb", 0.3958, 0.8515, 0.4921], ["Mg", 0.3813, 0.4573, 0.4287], ["O", 0.0748, 0.4055, 0.6411], ["Mg", 0.7791, 0.0902, 0.8717], ["Mg", 0.6971, 0.5582, 0.3607], ["Mg", 0.4795, 0.0663, 0.3547], ["O", 0.8118, 0.9559, 0.7077], ["O", 0.2034, 0.3518, 0.8305], ["Mg", 0.865, 0.4843, 0.3042], ["Mg", 0.5586, 0.5118, 0.8677], ["Mg", 0.3576, 0.2658, 0.2887], ["Mg", 0.3385, 0.2816, 0.6976], ["O", 0.5515, 0.5312, 0.3999], ["Mg", 0.1715, 0.8715, 0.4449], ["O", 0.1793, 0.2867, 0.695], ["O", 0.3084, 0.6002, 0.6602], ["O", 0.0824, 0.9927, 0.7221], ["Mg", 0.4139, 0.1295, 0.6142], ["O", 0.261, 0.3532, 0.5899], ["Mg", 0.6641, 0.8444, 0.665], ["O", 0.8371, 0.1829, 0.6743], ["Mg", 0.9654, 0.3389, 0.4242], ["Mg", 0.1101, 0.6074, 0.5037], ["O", 0.9292, 0.3858, 0.2691], ["Mg", 0.6502, 0.5119, 0.2572], ["O", 0.1762, 0.8751, 0.37], ["O", 0.2622, 0.6514, 0.8495], ["Mg", 0.67, 0.0865, 0.6389], ["O", 0.5838, 0.4268, 0.6048], ["Mg", 0.5263, 0.2036, 0.869], ["O", 0.8164, 0.6685, 0.4157], ["Mg", 0.375, 0.0828, 0.5068], ["O", 0.2627, 0.7598, 0.4441], ["O", 0.0078, 0.1138, 0.41], ["N", 0.8842, 0.8406, 0.807], ["Mg", 0.5416, 0.1658, 0.7159], ["O", 0.8621, 0.9562, 0.5125], ["Nb", 0.8093, 0.0995, 0.7404], ["N", 0.2699, 0.2638, 0.4146], ["Mg", 0.3071, 0.2676, 0.8248], ["O", 0.2787, 0.0687, 0.4478], ["Mg", 0.1121, 0.9493, 0.3148], ["N", 0.8397, 0.5838, 0.2481], ["O", 0.5429, 0.8917, 0.6426], ["Mg", 0.6646, 0.5924, 0.4605], ["Mg", 0.1759, 0.3636, 0.527], ["O", 0.0977, 0.4455, 0.7522], ["O", 0.1418, 0.4038, 0.3923], ["O", 0.7508, 0.4497, 0.8198], ["Mg", 0.6252, 0.0999, 0.4613], ["O", 0.7961, 0.6216, 0.6268], ["Mg", 0.49, 0.5857, 0.3355], ["Nb", 0.5722, 0.7797, 0.4177], ["O", 0.4457, 0.9242, 0.8266], ["Nb", 0.1654, 0.8324, 0.5828], ["O", 0.482, 0.3328, 0.8568], ["N", 0.168, 0.8413, 0.27], ["Mg", 0.224, 0.5946, 0.405], ["O", 0.6161, 0.0532, 0.7238], ["O", 0.1862, 0.6227, 0.3336], ["O", 0.1213, 0.179, 0.5136], ["O", 0.6511, 0.9236, 0.9009], ["Mg", 0.1994, 0.1584, 0.588], ["O", 0.4004, 0.6298, 0.4143], ["Mg", 0.6152, 0.754, 0.8991], ["Nb", 0.7208, 0.5044, 0.5567], ["O", 0.0943, 0.6566, 0.575], ["Nb", 0.0679, 0.9554, 0.7918], ["Mg", 0.2161, 0.9767, 0.6842], ["O", 0.879, 0.3377, 0.3619], ["Mg", 0.712, 0.3082, 0.3847], ["O", 0.6382, 0.1393, 0.3141], ["N", 0.37, 0.7298, 0.5383], ["O", 0.2558, 0.892, 0.519], ["Mg", 0.8301, 0.2021, 0.3086], ["O", 0.4203, 0.056, 0.9091], ["O", 0.6022, 0.7099, 0.4814], ["O", 0.163, 0.1336, 0.315], ["O", 0.9071, 0.4884, 0.6692], ["O", 0.3285, 0.7813, 0.7411], ["Mg", 0.4325, 0.3717, 0.5461], ["O", 0.411, 0.8976, 0.3262], ["O", 0.3515, 0.449, 0.5012], ["O", 0.9326, 0.8942, 0.3283], ["Nb", 0.9171, 0.6472, 0.6741], ["O", 0.0483, 0.5265, 0.4377], ["O", 0.6581, 0.6384, 0.3041], ["Mg", 0.6987, 0.7683, 0.546], ["Mg", 0.5754, 0.2591, 0.2909], ["Nb", 0.2358, 0.421, 0.6499], ["Mg", 0.2577, 0.6033, 0.7328], ["O", 0.595, 0.4419, 0.5059], ["N", 0.8048, 0.413, 0.567], ["O", 0.5414, 0.6577, 0.586], ["O", 0.2824, 0.1428, 0.6512], ["Mg", 0.9614, 0.0675, 0.3233], ["Mg", 0.4037, 0.2069, 0.4028], ["N", 0.548, 0.9068, 0.4431], ["O", 0.7249, 0.6641, 0.8847], ["O", 0.6356, 0.6933, 0.6987], ["O", 0.4131, 0.3253, 0.7635], ["O", 0.5516, 0.1729, 0.416], ["O", 0.3886, 0.6034, 0.7778], ["Mg", 0.4458, 0.621, 0.521], ["O", 0.1733, 0.0929, 0.8297], ["Mg", 0.0328, 0.1106, 0.6926], ["Mg", 0.4038, 0.7594, 0.8038], ["O", 0.038, 0.9281, 0.4494], ["O", 0.7582, 0.8763, 0.408], ["O", 0.5672, 0.7827, 0.3422], ["O", 0.8019, 0.1321, 0.5721], ["Mg", 0.8421, 0.0369, 0.4482], ["Mg", 0.855, 0.2874, 0.5288], ["Nb", 0.9275, 0.5854, 0.4229], ["Nb", 0.1416, 0.1196, 0.4508], ["Mg", 0.5932, 0.0623, 0.7979], ["O", 0.3612, 0.1891, 0.5542], ["Mg", 0.5749, 0.5686, 0.6416], ["O", 0.1373, 0.8558, 0.7966], ["O", 0.8537, 0.2778, 0.7651], ["O", 0.4141, 0.4587, 0.6766], ["Mg", 0.3096, 0.9058, 0.781], ["N", 0.9863, 0.1568, 0.764], ["Mg", 0.6946, 0.3612, 0.6431], ["O", 0.4982, 0.0307, 0.5146], ["Mg", 0.4962, 0.5614, 0.7412], ["Mg", 0.7981, 0.3146, 0.8299], ["Mg", 0.7926, 0.7977, 0.737], ["Mg", 0.4294, 0.7279, 0.6113], ["O", 0.0649, 0.899, 0.5669], ["Mg", 0.9536, 0.8161, 0.5075], ["Nb", 0.1863, 0.2907, 0.3518], ["Mg", 0.7989, 0.6385, 0.8135], ["O", 0.0237, 0.2494, 0.3155], ["O", 0.732, 0.0257, 0.803], ["O", 0.4703, 0.596, 0.8847], ["Nb", 0.2315, 0.7946, 0.3251], ["Nb", 0.0435, 0.307, 0.7998], ["Mg", 0.745, 0.8282, 0.3177], ["Mg", 0.4373, 0.9127, 0.6939], ["Mg", 0.3201, 0.5309, 0.8452], ["O", 0.6322, 0.3666, 0.7132], ["O", 0.8176, 0.1887, 0.4631], ["O", 0.7816, 0.0122, 0.3057], ["O", 0.7682, 0.8877, 0.6042], ["Mg", 0.5997, 0.9529, 0.3134], ["O", 0.4177, 0.1747, 0.3316], ["O", 0.6927, 0.4101, 0.3302], ["Nb", 0.8815, 0.0374, 0.5754], ["Mg", 0.9533, 0.3629, 0.7008], ["H", 0.9518, 0.3986, 0.2341], ["H", 0.8886, 0.6769, 0.2567], ["H", 0.155, 0.8192, 0.233], ["H", 0.8795, 0.576, 0.2159], ["H", 0.7765, 0.6704, 0.9131], ["H", 0.2183, 0.6727, 0.8728], ["H", 0.3304, 0.0115, 0.9071], ["H", 0.846, 0.8778, 0.8308]]}, "structure_after_r2scan": {"lattice_angstrom": [[12.271, 0.0, 0.0], [-6.135, 10.627, 0.0], [0.0, 0.0, 26.517]], "sites_fractional": [["Mo", 0.1138, 0.7113, 0.0736], ["Te", 0.7792, 0.3776, 0.0065], ["Te", 0.7799, 0.3774, 0.1427], ["Mo", 0.2817, 0.0453, 0.0734], ["Te", 0.9471, 0.7113, 0.0059], ["Te", 0.9506, 0.7156, 0.1412], ["Mo", 0.1136, 0.2132, 0.0744], ["Te", 0.7811, 0.878, 0.0064], ["Te", 0.7821, 0.8789, 0.1426], ["Mo", 0.2821, 0.5444, 0.0747], ["Te", 0.9467, 0.2107, 0.0059], ["Te", 0.9469, 0.2109, 0.1427], ["Mo", 0.4466, 0.8764, 0.0743], ["Te", 0.1138, 0.5427, 0.0067], ["Te", 0.1133, 0.5445, 0.1416], ["Mo", 0.4438, 0.3754, 0.0764], ["Te", 0.1145, 0.0465, 0.0061], ["Te", 0.1147, 0.0453, 0.1416], ["Mo", 0.614, 0.7137, 0.0747], ["Te", 0.2814, 0.3782, 0.0066], ["Te", 0.2784, 0.3775, 0.1438], ["Mo", 0.7823, 0.0447, 0.0745], ["Te", 0.4469, 0.7109, 0.0062], ["Te", 0.4473, 0.7118, 0.1429], ["Mo", 0.6115, 0.2134, 0.0752], ["Te", 0.28, 0.8766, 0.0062], ["Te", 0.2811, 0.8786, 0.141], ["Mo", 0.7836, 0.5454, 0.0749], ["Te", 0.447, 0.2147, 0.0069], ["Te", 0.4437, 0.2085, 0.144], ["Mo", 0.9474, 0.8786, 0.0738], ["Te", 0.6122, 0.5422, 0.0088], ["Te", 0.615, 0.5459, 0.1417], ["Mo", 0.9451, 0.3755, 0.0742], ["Te", 0.6148, 0.0469, 0.0085], ["Te", 0.6137, 0.0446, 0.1421], ["N", 0.3467, 0.412, 0.3179], ["Mg", 0.9213, 0.8354, 0.396], ["O", 0.038, 0.7188, 0.4755], ["O", 0.5884, 0.1761, 0.6407], ["Mg", 0.5419, 0.9792, 0.8944], ["O", 0.9956, 0.6177, 0.3604], ["O", 0.945, 0.2689, 0.8557], ["O", 0.6239, 0.5447, 0.7917], ["O", 0.3788, 0.0156, 0.7211], ["O", 0.5687, 0.2027, 0.792], ["Mg", 0.005, 0.4716, 0.5991], ["O", 0.0851, 0.7859, 0.6554], ["Mg", 0.0754, 0.4296, 0.3257], ["O", 0.0357, 0.0989, 0.6145], ["O", 0.8748, 0.6737, 0.7331], ["O", 0.058, 0.4047, 0.5322], ["Nb", 0.5973, 0.3723, 0.7793], ["O", 0.6776, 0.1595, 0.8683], ["O", 0.8252, 0.4323, 0.4498], ["O", 0.316, 0.9295, 0.6197], ["O", 0.5387, 0.3467, 0.2506], ["O", 0.8041, 0.6745, 0.5264], ["Nb", 0.4081, 0.8465, 0.4865], ["Mg", 0.3917, 0.458, 0.4281], ["O", 0.0848, 0.3989, 0.6416], ["Mg", 0.7957, 0.091, 0.8705], ["Mg", 0.7071, 0.5575, 0.3603], ["Mg", 0.4947, 0.0673, 0.3573], ["O", 0.8227, 0.9549, 0.706], ["O", 0.2164, 0.3495, 0.8305], ["Mg", 0.8841, 0.4844, 0.3123], ["Mg", 0.5727, 0.5105, 0.8678], ["Mg", 0.379, 0.2665, 0.2887], ["Mg", 0.3499, 0.2768, 0.6972], ["O", 0.565, 0.5442, 0.3988], ["Mg", 0.1866, 0.8765, 0.4432], ["O", 0.1914, 0.2816, 0.695], ["O", 0.319, 0.5967, 0.6586], ["O", 0.0922, 0.9869, 0.7217], ["Mg", 0.4232, 0.123, 0.6136], ["O", 0.2723, 0.3466, 0.5907], ["Mg", 0.673, 0.8427, 0.6631], ["O", 0.8433, 0.1809, 0.6743], ["Mg", 0.9907, 0.3451, 0.4257], ["Mg", 0.1501, 0.5915, 0.5126], ["O", 0.9397, 0.3849, 0.2704], ["Mg", 0.6703, 0.5194, 0.2528], ["O", 0.1873, 0.8838, 0.3684], ["O", 0.2727, 0.6454, 0.8521], ["Mg", 0.6809, 0.0845, 0.6356], ["O", 0.5947, 0.4274, 0.6024], ["Mg", 0.5407, 0.2031, 0.8688], ["O", 0.83, 0.6549, 0.4146], ["Mg", 0.3899, 0.0788, 0.5056], ["O", 0.2937, 0.7867, 0.4316], ["O", 0.0219, 0.1158, 0.4076], ["N", 0.8933, 0.8377, 0.8056], ["Mg", 0.5518, 0.1605, 0.7154], ["O", 0.8756, 0.9523, 0.511], ["Nb", 0.8197, 0.097, 0.7396], ["N", 0.285, 0.2648, 0.4124], ["Mg", 0.3165, 0.2621, 0.8255], ["O", 0.2922, 0.0705, 0.4476], ["Mg", 0.1268, 0.9503, 0.3115], ["N", 0.8572, 0.5784, 0.252], ["O", 0.5506, 0.8885, 0.6403], ["Mg", 0.6813, 0.5942, 0.4603], ["Mg", 0.1901, 0.3547, 0.5278], ["O", 0.1115, 0.4432, 0.7516], ["O", 0.163, 0.4082, 0.39], ["O", 0.7591, 0.4451, 0.8197], ["Mg", 0.6413, 0.0942, 0.463], ["O", 0.8086, 0.6168, 0.6255], ["Mg", 0.5057, 0.5859, 0.3308], ["Nb", 0.5876, 0.7741, 0.4176], ["O", 0.4556, 0.9234, 0.8288], ["Nb", 0.1775, 0.8282, 0.5793], ["O", 0.4929, 0.3302, 0.8577], ["N", 0.181, 0.8357, 0.2707], ["Mg", 0.2433, 0.6003, 0.4037], ["O", 0.6248, 0.0471, 0.7243], ["O", 0.2103, 0.6255, 0.332], ["O", 0.1329, 0.1733, 0.5124], ["O", 0.6691, 0.9265, 0.9033], ["Mg", 0.2102, 0.1504, 0.5867], ["O", 0.4116, 0.6337, 0.4234], ["Mg", 0.6359, 0.7568, 0.897], ["Nb", 0.7359, 0.502, 0.5554], ["O", 0.1049, 0.6505, 0.5752], ["Nb", 0.0778, 0.9505, 0.7914], ["Mg", 0.2243, 0.9706, 0.6826], ["O", 0.9029, 0.346, 0.3639], ["Mg", 0.7362, 0.3097, 0.3936], ["O", 0.6556, 0.1397, 0.3181], ["N", 0.3599, 0.7117, 0.5315], ["O", 0.2688, 0.8864, 0.5155], ["Mg", 0.8467, 0.2044, 0.3116], ["O", 0.4416, 0.0602, 0.9139], ["O", 0.6191, 0.7089, 0.4821], ["O", 0.1808, 0.1356, 0.3125], ["O", 0.9237, 0.4888, 0.6694], ["O", 0.3395, 0.7787, 0.7424], ["Mg", 0.4483, 0.3679, 0.5453], ["O", 0.4235, 0.8993, 0.3277], ["O", 0.3648, 0.4425, 0.5011], ["O", 0.9484, 0.8943, 0.3265], ["Nb", 0.9301, 0.6455, 0.6727], ["O", 0.0847, 0.5371, 0.4437], ["O", 0.6754, 0.6396, 0.3021], ["Mg", 0.7098, 0.7637, 0.5467], ["Mg", 0.6013, 0.267, 0.297], ["Nb", 0.246, 0.4157, 0.65], ["Mg", 0.2714, 0.6015, 0.732], ["O", 0.6111, 0.4399, 0.5035], ["N", 0.815, 0.408, 0.5689], ["O", 0.5479, 0.6569, 0.5844], ["O", 0.2925, 0.1376, 0.6504], ["Mg", 0.9766, 0.068, 0.3249], ["Mg", 0.4199, 0.2093, 0.4042], ["N", 0.5719, 0.907, 0.4424], ["O", 0.7402, 0.6629, 0.8841], ["O", 0.6471, 0.6924, 0.6971], ["O", 0.4208, 0.3137, 0.7638], ["O", 0.5671, 0.1724, 0.4199], ["O", 0.4012, 0.6034, 0.7787], ["Mg", 0.4555, 0.6178, 0.5171], ["O", 0.1808, 0.0878, 0.8297], ["Mg", 0.0442, 0.1062, 0.6919], ["Mg", 0.4106, 0.7564, 0.8059], ["O", 0.0506, 0.9305, 0.4469], ["O", 0.7742, 0.8636, 0.4052], ["O", 0.5759, 0.7767, 0.3423], ["O", 0.8127, 0.1297, 0.5704], ["Mg", 0.8541, 0.0295, 0.4451], ["Mg", 0.8676, 0.2885, 0.5269], ["Nb", 0.9552, 0.5867, 0.4281], ["Nb", 0.1549, 0.1195, 0.4487], ["Mg", 0.6041, 0.0588, 0.7982], ["O", 0.3756, 0.185, 0.5533], ["Mg", 0.5805, 0.5661, 0.6401], ["O", 0.1474, 0.8512, 0.7969], ["O", 0.8663, 0.2757, 0.7648], ["O", 0.4251, 0.4558, 0.6779], ["Mg", 0.3205, 0.9052, 0.7806], ["N", 0.9972, 0.1545, 0.7632], ["Mg", 0.7004, 0.3579, 0.6419], ["O", 0.5081, 0.0188, 0.514], ["Mg", 0.5092, 0.564, 0.7407], ["Mg", 0.8113, 0.3143, 0.8289], ["Mg", 0.8065, 0.7973, 0.7345], ["Mg", 0.4335, 0.7248, 0.6075], ["O", 0.0838, 0.9034, 0.5648], ["Mg", 0.9659, 0.824, 0.507], ["Nb", 0.2044, 0.2919, 0.3495], ["Mg", 0.8103, 0.6347, 0.8109], ["O", 0.0402, 0.2505, 0.3144], ["O", 0.7425, 0.022, 0.8026], ["O", 0.4873, 0.5985, 0.8855], ["Nb", 0.2437, 0.795, 0.3283], ["Nb", 0.0567, 0.3052, 0.7989], ["Mg", 0.76, 0.8297, 0.3204], ["Mg", 0.4496, 0.9079, 0.6943], ["Mg", 0.3341, 0.5285, 0.8461], ["O", 0.6406, 0.3622, 0.7124], ["O", 0.8331, 0.1861, 0.4612], ["O", 0.7953, 0.0125, 0.3095], ["O", 0.7798, 0.8878, 0.603], ["Mg", 0.6122, 0.9523, 0.3173], ["O", 0.4379, 0.1793, 0.3334], ["O", 0.7135, 0.41, 0.3401], ["Nb", 0.8939, 0.036, 0.5733], ["Mg", 0.9646, 0.3611, 0.7009], ["H", 0.9578, 0.3985, 0.235], ["H", 0.9052, 0.6727, 0.2591], ["H", 0.1678, 0.8065, 0.2344], ["H", 0.9074, 0.5668, 0.2243], ["H", 0.798, 0.6724, 0.9106], ["H", 0.2306, 0.668, 0.8767], ["H", 0.3518, 0.0136, 0.9098], ["H", 0.8574, 0.8763, 0.8298]]}, "definitions": "The barrier for holes is the channel's valence edge less the insulator's, and that for electrons is the insulator's conduction edge less the channel's. By our own rule, the glass's valence edge passes over one filled level for every 20 anions, which in oxides usually puts it 0.2 to 0.7 eV under the highest, and with nitrogen can put it further. Its conduction edge passes over up to as many empty levels that are spread over fewer than ten atoms.", "run_times": ["r²SCAN and HSE06 on the channel in our DFT code, 2 runs (3 to 12 atoms): 17 to 235 s each on 16 vCPUs (AMD EPYC, Intel Xeon).", "melt, quench and vibrations of the glass with PET-MAD, 6 runs (123 atoms): 2,647 to 3,826 s each on 4 vCPUs (AMD EPYC).", "r²SCAN relaxation of the glass in our DFT code, 6 runs (123 atoms): 185 to 620 s each on 16 vCPUs (AMD EPYC).", "levels of the glass in our DFT code, once with HSE06 and twice with dielectric-dependent PBE0, 6 runs (123 atoms): 442 to 707 s each on 16 vCPUs (AMD EPYC, Intel Xeon).", "melt and quench of the film with PET-MAD, 16 runs (180 atoms): 2,513 to 4,135 s each on 4 vCPUs (AMD EPYC).", "relaxation of the sheet on the film with PET-MAD and D3, 16 runs (216 atoms): 531 to 1,102 s each on 4 vCPUs (AMD EPYC).", "r²SCAN+rVV10 relaxation of the stack in our DFT code, 16 runs (216 atoms): 117 to 343 s each on 16 vCPUs (AMD EPYC, Intel Xeon)."]}